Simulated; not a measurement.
{"material": "amorphous SiO₂/largely crystalline HfO₂ with an oxide layer of 50% Nb and 50% Y", "family": "dipole layers between amorphous silica and largely crystalline hafnia", "design": {"dopant": "Nb", "codopant": "Y", "share": 50}, "added_cations_1e14_per_cm2": {"Nb": 3.63, "Y": 3.63}, "method": "Learned potentials made this structure. NEP89 quenched the two films, and PET-MAD relaxed them, and then, with every mass set to 25 u, melted the middle of the stack at 5000 K, held it at 3200 K for 4.5 ps, cooled it to 1400 K in 9 ps and then to 100 K, and relaxed it. r²SCAN at 500 eV (PAW, Γ point, dipole correction) then relaxed it for up to 12 steps, towards 0.12 eV/Å. Atoms tagged 0 stayed where the potentials put them, and those tagged 2 moved as one body. The undoped stacks' and crystalline oxides' values were calculated beforehand in the DFT code, with the same PAW files. A threshold shift is the vacuum step of a blank, which is the same stack with a layer of HfO₂, less this stack's.", "check_against_measurements": "This method missed its check: for six elements, differences between mean shifts were 0.32 V off, where 0.25 was allowed and predicting no change gives 0.44. That supports a large change's direction, and not its size. The other quantities are unchecked. No measured shift was compared for Nb. Measured with Y alone, in other stacks: −0.14 V for 0.1 nm of its oxide, and −0.22 V for 0.7 nm (Zheng et al., IEEE Transactions on Electron Devices, 2022).", "limits": "There is no silicon channel, gate metal or fixed charge, and the layer was put at the interface by hand. The potentials have no explicit long-range electrostatics. PET-MAD's energies favour large dipoles more than r²SCAN's do, so it probably exaggerates differences between layers. The slab's free faces can set its gap. The melt's height is fixed by an assumed volume for each oxide, which the added thickness mostly repeats.", "note": "This is one small glass. Its step scatters from glass to glass by 0.6 to 1.2 V, depending on the layer, so only the mean of many is a prediction. A state's shares are as the DFT code divides it among the atoms, and another division would give other shares.", "zero_of_the_shifts": "The blank only adds HfO₂ to HfO₂, which should shift nothing, yet its vacuum step lies 0.26 ± 0.05 V from that of the stack with no layer, for an unknown cause. So the zero of these shifts is unsure by about that much, and those from the blank were mostly more negative than the measured ones. This layer's mean shift is negative from the blank and positive from the stack with no layer, so the calculation doesn't show which way it moves a threshold.", "threshold_shift_of_all_cells_V": {"mean": -0.158, "standard_error": 0.061, "cells": 126, "mean_from_the_stack_with_no_layer": 0.104}, "r2SCAN": {"vacuum_step_hafnia_less_silica_eV": -1.543, "slab_gap_eV": 3.141, "highest_filled_state_shares": {"Si": 0.03, "O": 0.94, "Hf": 0.01, "Y": 0.01, "Nb": 0.0}, "lowest_empty_state_shares": {"Si": 0.01, "O": 0.34, "Hf": 0.06, "Y": 0.02, "Nb": 0.57}, "threshold_shift_V": -0.549, "largest_force_left_eV_per_angstrom": 0.085, "dopants": {"Nb": {"effective_coordination_number": 4.56, "oxygen_bond_angstrom": 1.92, "share_of_its_oxygens_on_Si": 0.26, "share_of_its_oxygens_on_Hf": 0.58}, "Y": {"effective_coordination_number": 5.16, "oxygen_bond_angstrom": 2.277, "share_of_its_oxygens_on_Si": 0.32, "share_of_its_oxygens_on_Hf": 0.58}}, "Si_O_Si_bridges": 44, "oxygens_on_one_Si": 8, "O_O_bonds": 0}, "structure_from_the_learned_potentials": {"cell_angstrom": [10.5, 10.5, 30.0], "elements": "Si O Si Si Si O O O O Si O O Si O O O O O Si O O Si O O Si Si O Si O Si O O O O Si O O Si O Si O O O Si Si O Si Si Si O Si O O O Si O O O O O O O O Si O O O O O Si O O O Hf Hf Hf Hf Hf Hf O Hf O Hf O O O O O Hf Hf O O O O Hf O O O Hf O O O O O Hf O O O O Hf Hf Hf Hf O O O O O O O O Hf O Hf O O O Hf O O O O Hf O O O O Hf O Hf O O Hf O O O O O O O Y O O Nb O O Nb O Y Y Nb O Y O O O Nb O", "tags": "111101100011101111100011001001100010010001111001001111000110010000110111121221211111212122211222211112121211212212112211112112211122112222221222111111111111111111111111", "positions_angstrom": [[10.038, 8.844, 11.672], [8.984, 9.962, 12.058], [6.313, 8.055, 11.934], [2.489, 7.634, 9.717], [8.864, 7.868, 6.606], [10.013, 1.916, 12.047], [1.908, 6.97, 11.113], [5.533, 2.681, 6.943], [7.373, 4.471, 6.303], [2.384, 2.802, 9.159], [3.352, 10.384, 12.529], [9.371, 3.977, 10.606], [5.28, 3.674, 11.342], [10.433, 10.126, 8.834], [5.151, 0.007, 10.813], [8.647, 1.139, 10.034], [9.571, 8.063, 10.326], [3.265, 1.668, 9.906], [8.178, 7.506, 9.679], [9.747, 3.645, 5.654], [7.304, 3.575, 8.747], [9.928, 2.061, 6.034], [6.664, 9.181, 12.973], [0.963, 9.673, 11.76], [4.35, 5.27, 9.063], [6.373, 3.944, 7.454], [3.011, 9.131, 10.078], [0.784, 9.171, 7.822], [3.167, 4.187, 8.944], [1.426, 7.167, 12.675], [4.49, 5.586, 13.564], [6.188, 0.344, 5.924], [8.029, 0.079, 7.77], [1.421, 7.861, 8.507], [0.135, 3.203, 11.299], [2.064, 2.247, 7.695], [4.922, 0.519, 8.277], [6.101, 5.4, 13.326], [10.311, 8.581, 6.685], [8.949, 4.845, 6.436], [3.718, 6.763, 9.142], [3.872, 3.407, 12.15], [10.36, 7.592, 12.7], [8.55, 4.518, 9.325], [4.795, 1.186, 9.762], [1.906, 10.106, 7.139], [2.13, 1.106, 6.562], [8.679, 1.021, 11.686], [5.07, 1.144, 6.777], [5.334, 5.141, 7.794], [3.996, 9.486, 11.291], [4.665, 8.105, 11.773], [5.632, 2.443, 10.351], [7.965, 5.921, 9.856], [7.746, 10.481, 6.164], [3.649, 1.097, 5.978], [9.071, 6.394, 5.931], [5.129, 5.01, 10.444], [6.364, 4.031, 12.486], [9.815, 1.931, 7.663], [0.899, 1.515, 5.563], [2.529, 2.734, 14.501], [9.45, 4.824, 7.993], [9.256, 0.728, 8.602], [8.181, 7.773, 8.091], [7.981, 8.925, 5.724], [1.132, 3.924, 12.378], [7.371, 1.418, 12.488], [8.751, 1.072, 5.447], [1.869, 9.919, 13.11], [6.962, 8.232, 10.448], [1.043, 2.904, 10.001], [4.697, 3.583, 17.818], [7.012, 9.122, 24.124], [4.107, 2.966, 16.051], [8.762, 6.538, 23.025], [5.26, 1.286, 23.023], [3.518, 5.241, 20.461], [5.26, 6.535, 23.026], [5.263, 6.438, 20.823], [6.852, 5.12, 20.475], [3.951, 9.019, 17.828], [8.985, 7.246, 18.838], [10.353, 2.943, 19.633], [1.759, 10.416, 24.494], [6.752, 1.029, 18.646], [0.015, 5.129, 22.546], [1.722, 6.129, 20.965], [0.012, 9.124, 24.125], [1.76, 6.536, 23.03], [0.008, 10.378, 22.541], [1.903, 1.162, 20.844], [9.133, 1.671, 17.168], [3.509, 10.373, 22.539], [0.011, 3.872, 24.127], [7.012, 2.399, 22.735], [1.759, 2.722, 24.55], [8.512, 0.893, 20.686], [5.165, 7.633, 18.824], [0.046, 5.801, 18.68], [8.841, 5.845, 20.67], [8.762, 7.973, 24.552], [6.885, 5.492, 14.75], [5.26, 10.414, 24.495], [6.982, 10.003, 20.226], [0.012, 7.654, 22.735], [6.561, 8.988, 18.191], [2.055, 7.512, 16.699], [8.759, 10.415, 24.499], [5.368, 2.402, 19.287], [8.762, 1.286, 23.024], [3.511, 9.122, 24.123], [5.427, 10.008, 16.736], [1.761, 7.976, 24.553], [6.988, 0.552, 15.637], [7.342, 3.417, 19.6], [7.013, 10.372, 22.539], [3.51, 7.648, 22.737], [8.267, 8.523, 20.166], [8.473, 6.882, 16.85], [1.732, 3.013, 17.135], [8.63, 2.021, 19.092], [0.01, 2.406, 22.732], [1.718, 2.04, 18.974], [4.916, 9.088, 15.116], [7.012, 7.649, 22.736], [8.758, 5.164, 24.496], [3.536, 10.369, 20.481], [5.305, 1.056, 20.916], [4.23, 1.038, 16.325], [5.261, 2.722, 24.549], [3.507, 5.121, 22.543], [0.229, 4.858, 20.406], [2.16, 3.99, 19.607], [7.008, 5.123, 22.541], [3.51, 2.399, 22.735], [5.259, 5.164, 24.499], [3.51, 3.871, 24.126], [8.762, 2.723, 24.552], [1.758, 1.288, 23.021], [6.931, 6.237, 18.778], [5.261, 7.973, 24.55], [7.011, 3.87, 24.124], [1.761, 5.165, 24.506], [3.637, 1.317, 18.998], [3.172, 4.911, 15.61], [1.836, 5.984, 13.671], [7.591, 3.974, 16.944], [2.259, 8.344, 13.507], [5.128, 9.029, 20.372], [0.592, 1.683, 15.718], [2.226, 9.004, 19.736], [10.45, 8.502, 18.251], [7.035, 5.786, 16.609], [5.886, 2.87, 15.128], [3.56, 6.28, 18.767], [2.735, 4.242, 13.458], [9.154, 2.551, 14.751], [5.867, 0.435, 13.638], [3.712, 7.216, 15.128], [1.714, 8.99, 17.954], [6.714, 6.6, 12.466], [2.018, 5.326, 17.474], [5.082, 3.912, 20.591], [1.329, 0.364, 17.622], [1.242, 0.198, 14.319], [7.737, 2.333, 15.82], [5.39, 6.734, 16.749]]}, "structure_after_r2SCAN": {"cell_angstrom": [10.5, 10.5, 30.0], "elements": "Si O Si Si Si O O O O Si O O Si O O O O O Si O O Si O O Si Si O Si O Si O O O O Si O O Si O Si O O O Si Si O Si Si Si O Si O O O Si O O O O O O O O Si O O O O O Si O O O Hf Hf Hf Hf Hf Hf O Hf O Hf O O O O O Hf Hf O O O O Hf O O O Hf O O O O O Hf O O O O Hf Hf Hf Hf O O O O O O O O Hf O Hf O O O Hf O O O O Hf O O O O Hf O Hf O O Hf O O O O O O O Y O O Nb O O Nb O Y Y Nb O Y O O O Nb O", "tags": "111101100011101111100011001001100010010001111001001111000110010000110111121221211111212122211222211112121211212212112211112112211122112222221222111111111111111111111111", "positions_angstrom": [[10.043, 8.777, 11.675], [9.017, 9.918, 12.064], [6.328, 7.974, 11.927], [2.468, 7.592, 9.713], [8.864, 7.868, 6.606], [10.001, 1.863, 12.036], [1.87, 6.868, 11.069], [5.533, 2.681, 6.943], [7.373, 4.471, 6.303], [2.384, 2.802, 9.159], [3.367, 10.28, 12.55], [9.357, 3.942, 10.598], [5.266, 3.622, 11.295], [10.433, 10.126, 8.834], [5.125, -0.021, 10.815], [8.633, 1.114, 10.034], [9.572, 8.022, 10.322], [3.246, 1.649, 9.908], [8.18, 7.478, 9.67], [9.747, 3.645, 5.654], [7.304, 3.575, 8.747], [9.928, 2.061, 6.034], [6.723, 9.102, 12.938], [0.978, 9.58, 11.737], [4.35, 5.27, 9.063], [6.373, 3.944, 7.454], [2.99, 9.082, 10.099], [0.784, 9.171, 7.822], [3.167, 4.187, 8.944], [1.406, 7.027, 12.638], [4.489, 5.455, 13.569], [6.188, 0.344, 5.924], [8.029, 0.079, 7.77], [1.421, 7.861, 8.507], [0.11, 3.148, 11.272], [2.064, 2.247, 7.695], [4.922, 0.519, 8.277], [6.089, 5.288, 13.281], [10.311, 8.581, 6.685], [8.949, 4.845, 6.436], [3.718, 6.763, 9.142], [3.864, 3.326, 12.093], [10.356, 7.514, 12.696], [8.55, 4.502, 9.32], [4.769, 1.156, 9.758], [1.906, 10.106, 7.139], [2.13, 1.106, 6.562], [8.667, 0.963, 11.679], [5.07, 1.144, 6.777], [5.334, 5.141, 7.794], [4.006, 9.416, 11.281], [4.687, 8.044, 11.747], [5.63, 2.409, 10.292], [7.968, 5.898, 9.858], [7.746, 10.481, 6.164], [3.649, 1.097, 5.978], [9.071, 6.394, 5.931], [5.124, 4.984, 10.439], [6.371, 3.945, 12.415], [9.815, 1.931, 7.663], [0.899, 1.515, 5.563], [2.464, 2.473, 14.335], [9.45, 4.824, 7.993], [9.256, 0.728, 8.602], [8.181, 7.773, 8.091], [7.981, 8.925, 5.724], [1.09, 3.874, 12.347], [7.341, 1.33, 12.474], [8.751, 1.072, 5.447], [1.89, 9.758, 13.084], [6.952, 8.178, 10.434], [1.025, 2.88, 9.976], [4.544, 3.168, 17.699], [6.786, 8.605, 24.002], [3.985, 2.596, 15.914], [8.536, 6.021, 22.903], [5.033, 0.769, 22.901], [3.307, 4.808, 20.333], [5.033, 6.018, 22.904], [5.042, 5.982, 20.707], [6.636, 4.676, 20.353], [3.787, 8.552, 17.562], [8.82, 6.821, 18.792], [10.145, 2.48, 19.52], [1.532, 9.9, 24.372], [6.548, 0.59, 18.505], [-0.212, 4.612, 22.424], [1.508, 5.667, 20.844], [-0.215, 8.608, 24.003], [1.533, 6.019, 22.908], [-0.219, 9.862, 22.419], [1.679, 0.691, 20.706], [8.959, 1.308, 17.056], [3.282, 9.857, 22.417], [-0.215, 3.355, 24.005], [6.785, 1.882, 22.613], [1.532, 2.206, 24.428], [8.288, 0.434, 20.564], [4.951, 7.205, 18.666], [-0.147, 5.352, 18.581], [8.636, 5.384, 20.57], [8.536, 7.456, 24.43], [6.918, 5.215, 14.676], [5.033, 9.898, 24.374], [6.768, 9.54, 20.106], [-0.215, 7.138, 22.613], [6.389, 8.562, 18.095], [1.799, 7.116, 16.576], [8.532, 9.898, 24.378], [5.164, 1.963, 19.163], [8.535, 0.77, 22.902], [3.285, 8.605, 24.001], [5.337, 9.655, 16.62], [1.534, 7.459, 24.431], [6.877, 0.264, 15.558], [7.141, 2.961, 19.518], [6.786, 9.855, 22.417], [3.283, 7.131, 22.616], [8.055, 8.072, 20.113], [8.351, 6.526, 16.814], [1.577, 2.644, 17.021], [8.412, 1.575, 18.984], [-0.216, 1.89, 22.61], [1.518, 1.608, 18.859], [4.901, 8.757, 14.987], [6.785, 7.132, 22.614], [8.531, 4.648, 24.374], [3.331, 9.941, 20.367], [5.099, 0.593, 20.789], [4.125, 0.68, 16.19], [5.034, 2.206, 24.427], [3.28, 4.605, 22.421], [0.028, 4.385, 20.287], [1.957, 3.544, 19.494], [6.782, 4.606, 22.419], [3.283, 1.882, 22.614], [5.032, 4.647, 24.377], [3.283, 3.354, 24.004], [8.536, 2.206, 24.43], [1.531, 0.771, 22.899], [6.737, 5.818, 18.684], [5.034, 7.457, 24.428], [6.784, 3.354, 24.002], [1.534, 4.649, 24.384], [3.436, 0.886, 18.878], [3.055, 4.583, 15.499], [1.828, 5.855, 13.646], [7.433, 3.607, 16.887], [2.291, 8.187, 13.431], [4.904, 8.583, 20.213], [0.425, 1.385, 15.622], [2.12, 8.544, 19.56], [10.281, 8.093, 18.223], [6.924, 5.43, 16.534], [5.758, 2.54, 14.98], [3.358, 5.839, 18.626], [2.697, 4.073, 13.425], [9.071, 2.315, 14.685], [5.793, 0.313, 13.554], [3.605, 6.984, 15.113], [1.513, 8.585, 17.815], [6.711, 6.52, 12.478], [1.81, 4.935, 17.332], [4.864, 3.468, 20.457], [1.126, -0.026, 17.514], [1.22, -0.067, 14.324], [7.626, 2.04, 15.704], [5.255, 6.318, 16.634]]}, "run_times": ["melt and quench of 2 cells with the learned potential PET-MAD, 64 runs (168 atoms): 2,430 to 6,181 s each on 4 vCPUs (AMD EPYC, Intel Xeon).", "r²SCAN relaxation, 128 runs (168 atoms): 105 to 1,023 s each on 16 vCPUs (AMD EPYC, Intel Xeon).", "HSE06 single point, 4 runs (168 atoms): 433 to 1,474 s each on 16 vCPUs (AMD EPYC, Intel Xeon)."]}